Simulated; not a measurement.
{"material": "amorphous SiO₂/largely crystalline HfO₂ with an oxide layer of 50% B and 50% In", "family": "dipole layers between amorphous silica and largely crystalline hafnia", "design": {"dopant": "B", "codopant": "In", "share": 50}, "added_cations_1e14_per_cm2": {"B": 3.63, "In": 3.63}, "method": "Learned potentials made this structure. NEP89 quenched the two films, and PET-MAD relaxed them, and then, with every mass set to 25 u, melted the middle of the stack at 5000 K, held it at 3200 K for 4.5 ps, cooled it to 1400 K in 9 ps and then to 100 K, and relaxed it. r²SCAN at 500 eV (PAW, Γ point, dipole correction) then relaxed it for up to 12 steps, towards 0.12 eV/Å. Atoms tagged 0 stayed where the potentials put them, and those tagged 2 moved as one body. The undoped stacks' and crystalline oxides' values were calculated beforehand in the DFT code, with the same PAW files. A threshold shift is the vacuum step of a blank, which is the same stack with a layer of HfO₂, less this stack's.", "check_against_measurements": "This method missed its check: for six elements, differences between mean shifts were 0.32 V off, where 0.25 was allowed and predicting no change gives 0.44. That supports a large change's direction, and not its size. The other quantities are unchecked. No measured shift was compared for B. No measured shift was compared for In.", "limits": "There is no silicon channel, gate metal or fixed charge, and the layer was put at the interface by hand. The potentials have no explicit long-range electrostatics. PET-MAD's energies favour large dipoles more than r²SCAN's do, so it probably exaggerates differences between layers. The slab's free faces can set its gap. The melt's height is fixed by an assumed volume for each oxide, which the added thickness mostly repeats.", "note": "This is one small glass. Its step scatters from glass to glass by 0.6 to 1.2 V, depending on the layer, so only the mean of many is a prediction. A state's shares are as the DFT code divides it among the atoms, and another division would give other shares.", "zero_of_the_shifts": "The blank only adds HfO₂ to HfO₂, which should shift nothing, yet its vacuum step lies 0.26 ± 0.05 V from that of the stack with no layer, for an unknown cause. So the zero of these shifts is unsure by about that much, and those from the blank were mostly more negative than the measured ones. This layer's mean shift is negative from the blank and positive from the stack with no layer, so the calculation doesn't show which way it moves a threshold.", "threshold_shift_of_all_cells_V": {"mean": -0.071, "standard_error": 0.074, "cells": 126, "mean_from_the_stack_with_no_layer": 0.189}, "r2SCAN": {"vacuum_step_hafnia_less_silica_eV": 0.17, "slab_gap_eV": 2.584, "highest_filled_state_shares": {"Si": 0.0, "O": 0.95, "Hf": 0.05, "In": 0.0, "B": 0.0}, "lowest_empty_state_shares": {"Si": 0.03, "O": 0.53, "Hf": 0.02, "In": 0.4, "B": 0.01}, "threshold_shift_V": -1.436, "largest_force_left_eV_per_angstrom": 0.116, "dopants": {"B": {"effective_coordination_number": 2.93, "oxygen_bond_angstrom": 1.371, "share_of_its_oxygens_on_Si": 0.25, "share_of_its_oxygens_on_Hf": 0.5}, "In": {"effective_coordination_number": 4.13, "oxygen_bond_angstrom": 2.1, "share_of_its_oxygens_on_Si": 0.36, "share_of_its_oxygens_on_Hf": 0.43}}, "Si_O_Si_bridges": 45, "oxygens_on_one_Si": 6, "O_O_bonds": 0}, "structure_from_the_learned_potentials": {"cell_angstrom": [10.5, 10.5, 29.0], "elements": "Si O Si O O O O O O Si O O Si O O O Si O O O Si O O O Si O O O O O Si O Si Si Si Si Si Si O O O O O Si Si O O O Si O O Si O Si Si O O Si O Si O O O O Si O O O O O Si O O O O Hf O O O O Hf O O Hf O Hf Hf O O O O O Hf O Hf O Hf O Hf Hf Hf O Hf O Hf O Hf O Hf O O Hf O O Hf O Hf O O O O O O Hf Hf Hf Hf O O O O Hf O O O O O O O O O Hf O O O In B O O O B B O O O In B O In O O In O O", "tags": "11010110011110111000000011111010111100011100100100101001100110111001000112222112122212121111211211121212221122211211221112111221122222221111221211111111111111111111", "positions_angstrom": [[10.132, 2.849, 13.141], [8.663, 2.271, 13.067], [9.562, 9.841, 6.575], [10.136, 6.067, 11.022], [8.583, 8.67, 5.967], [0.539, 2.052, 12.059], [3.169, 1.461, 11.713], [3.155, 3.699, 8.13], [9.185, 4.072, 5.87], [4.029, 6.575, 10.843], [4.105, 7.754, 9.71], [0.658, 8.217, 12.022], [7.794, 7.801, 9.712], [2.905, 9.26, 7.862], [1.419, 7.755, 9.608], [6.051, 3.89, 9.951], [2.782, 8.635, 9.335], [1.441, 1.63, 7.565], [7.373, 2.01, 6.049], [2.531, 6.176, 7.58], [7.741, 3.559, 6.501], [5.068, 5.57, 7.859], [2.299, 7.861, 5.639], [6.284, 1.317, 8.321], [3.491, 10.386, 11.716], [1.609, 2.908, 9.938], [9.336, 8.249, 9.983], [5.444, 6.042, 11.397], [7.516, 0.091, 12.421], [8.574, 0.166, 7.592], [6.538, 9.378, 12.052], [7.752, 3.458, 8.157], [2.099, 8.123, 12.782], [6.864, 2.61, 9.262], [6.656, 5.183, 10.739], [7.359, 1.714, 12.281], [7.122, 0.737, 7.064], [2.515, 6.272, 5.962], [0.587, 4.054, 7.585], [2.702, 9.629, 12.924], [6.074, 2.203, 13.114], [3.357, 5.37, 10.008], [2.121, 0.061, 5.661], [1.067, 1.28, 5.996], [9.177, 5.525, 12.223], [4.037, 5.784, 5.485], [10.129, 0.573, 5.662], [2.819, 9.883, 10.345], [3.575, 5.255, 8.414], [0.416, 9.106, 7.086], [7.774, 4.788, 11.87], [7.108, 8.424, 6.666], [10.092, 4.453, 12.991], [5.492, 5.781, 6.299], [1.964, 9.177, 6.536], [6.853, 8.704, 10.636], [5.03, 9.954, 11.933], [1.657, 3.068, 8.302], [7.347, 8.009, 8.225], [1.982, 2.585, 11.491], [7.542, 6.217, 9.874], [6.373, 9.893, 6.506], [3.122, 7.121, 12.042], [2.463, 3.68, 12.607], [0.157, 7.566, 10.611], [0.985, 2.749, 5.287], [1.237, 5.369, 5.414], [7.458, 1.97, 10.646], [6.233, 7.219, 6.033], [6.572, 4.59, 5.973], [0.334, 4.105, 5.985], [8.869, 6.797, 13.253], [7.563, 1.633, 16.199], [2.308, 8.213, 21.892], [0.545, 3.28, 23.707], [4.057, 7.1, 22.179], [5.802, 5.693, 21.693], [2.241, 4.022, 17.98], [3.976, 1.621, 20.001], [7.561, 0.473, 23.644], [5.858, 0.209, 19.662], [4.053, 3.284, 23.705], [0.551, 0.471, 23.65], [4.051, 1.849, 22.181], [6.577, 9.512, 16.203], [0.557, 7.097, 22.185], [9.257, 5.557, 19.614], [7.549, 3.283, 23.703], [5.692, 1.409, 18.049], [4.668, 0.024, 15.15], [0.619, 1.6, 20.064], [4.138, 2.886, 15.85], [9.299, 4.432, 23.28], [4.239, 9.53, 19.534], [5.927, 5.446, 19.465], [2.295, 0.436, 21.695], [9.221, 0.123, 19.565], [2.273, 6.815, 18.084], [7.428, 2.64, 18.156], [2.299, 4.432, 23.28], [2.34, 0.231, 19.532], [5.801, 2.964, 21.885], [0.587, 8.182, 18.286], [4.049, 5.724, 23.647], [0.547, 1.846, 22.178], [4.063, 8.532, 23.707], [8.464, 10.205, 16.221], [0.506, 6.879, 20.022], [5.802, 4.434, 23.274], [7.556, 8.532, 23.705], [5.807, 8.216, 21.884], [4.0, 7.883, 18.349], [7.718, 4.251, 19.431], [9.3, 5.692, 21.7], [2.289, 5.421, 19.571], [5.585, 6.752, 18.073], [9.31, 9.685, 23.276], [9.31, 8.214, 21.892], [2.235, 1.555, 18.018], [0.526, 9.605, 19.741], [7.471, 9.647, 19.623], [0.562, 8.529, 23.713], [7.613, 6.686, 20.078], [4.024, 2.889, 18.241], [0.595, 2.833, 18.46], [7.552, 1.848, 22.174], [5.81, 9.682, 23.275], [9.767, 6.463, 17.753], [2.336, 9.353, 17.977], [5.804, 0.44, 21.693], [7.548, 5.725, 23.652], [7.557, 7.099, 22.18], [4.053, 0.473, 23.649], [2.298, 2.96, 21.895], [9.305, 0.439, 21.689], [2.293, 5.688, 21.697], [9.351, 1.574, 18.111], [10.241, 5.385, 15.653], [4.085, 4.335, 19.678], [9.598, 4.126, 17.582], [0.551, 5.721, 23.657], [2.308, 9.682, 23.281], [7.512, 1.665, 19.983], [9.299, 2.967, 21.887], [5.819, 3.909, 17.89], [2.504, 9.456, 15.735], [8.07, 7.886, 13.743], [8.67, 8.51, 14.786], [1.878, 0.863, 15.038], [0.492, 4.306, 19.832], [0.549, 1.189, 14.968], [5.266, 9.525, 15.885], [4.346, 8.574, 16.329], [0.687, 8.588, 16.293], [9.301, 9.408, 17.818], [10.449, 7.262, 14.972], [9.882, 5.32, 16.938], [10.007, 0.416, 15.149], [2.707, 2.818, 14.452], [6.88, 8.226, 13.174], [0.408, 2.569, 14.591], [5.798, 1.785, 15.142], [3.951, 6.818, 20.097], [1.883, 7.652, 14.281]]}, "structure_after_r2SCAN": {"cell_angstrom": [10.5, 10.5, 29.0], "elements": "Si O Si O O O O O O Si O O Si O O O Si O O O Si O O O Si O O O O O Si O Si Si Si Si Si Si O O O O O Si Si O O O Si O O Si O Si Si O O Si O Si O O O O Si O O O O O Si O O O O Hf O O O O Hf O O Hf O Hf Hf O O O O O Hf O Hf O Hf O Hf Hf Hf O Hf O Hf O Hf O Hf O O Hf O O Hf O Hf O O O O O O Hf Hf Hf Hf O O O O Hf O O O O O O O O O Hf O O O In B O O O B B O O O In B O In O O In O O", "tags": "11010110011110111000000011111010111100011100100100101001100110111001000112222112122212121111211211121212221122211211221112111221122222221111221211111111111111111111", "positions_angstrom": [[9.985, 2.896, 13.112], [8.516, 2.322, 13.073], [9.562, 9.841, 6.575], [10.052, 6.044, 10.925], [8.583, 8.67, 5.967], [0.365, 2.092, 12.01], [2.951, 1.373, 11.822], [3.155, 3.699, 8.13], [9.185, 4.072, 5.87], [3.964, 6.551, 10.851], [4.033, 7.74, 9.724], [0.591, 8.164, 11.981], [7.722, 7.858, 9.738], [2.905, 9.26, 7.862], [1.339, 7.736, 9.545], [5.997, 3.905, 9.891], [2.712, 8.621, 9.338], [1.441, 1.63, 7.565], [7.373, 2.01, 6.049], [2.531, 6.176, 7.58], [7.741, 3.559, 6.501], [5.068, 5.57, 7.859], [2.299, 7.861, 5.639], [6.284, 1.317, 8.321], [3.319, 10.312, 11.793], [1.582, 2.872, 9.924], [9.266, 8.286, 10.001], [5.372, 6.014, 11.406], [7.355, 0.133, 12.445], [8.574, 0.166, 7.592], [6.4, 9.412, 12.041], [7.752, 3.458, 8.157], [1.977, 7.979, 12.816], [6.836, 2.62, 9.254], [6.582, 5.184, 10.722], [7.226, 1.756, 12.279], [7.122, 0.737, 7.064], [2.515, 6.272, 5.962], [0.587, 4.054, 7.585], [2.586, 9.487, 12.999], [5.918, 2.263, 13.053], [3.319, 5.35, 9.997], [2.121, 0.061, 5.661], [1.067, 1.28, 5.996], [9.087, 5.542, 12.148], [4.037, 5.784, 5.485], [10.129, 0.573, 5.662], [2.677, 9.83, 10.393], [3.575, 5.255, 8.414], [0.416, 9.106, 7.086], [7.71, 4.744, 11.808], [7.108, 8.424, 6.666], [10.007, 4.493, 12.934], [5.492, 5.781, 6.299], [1.964, 9.177, 6.536], [6.77, 8.807, 10.6], [4.876, 9.93, 11.93], [1.657, 3.068, 8.302], [7.347, 8.009, 8.225], [1.849, 2.559, 11.498], [7.447, 6.28, 9.915], [6.373, 9.893, 6.506], [3.042, 7.049, 12.043], [2.341, 3.682, 12.567], [0.086, 7.55, 10.568], [0.985, 2.749, 5.287], [1.237, 5.369, 5.414], [7.399, 1.989, 10.642], [6.233, 7.219, 6.033], [6.572, 4.59, 5.973], [0.334, 4.105, 5.985], [8.729, 6.838, 13.111], [7.401, 1.684, 16.099], [2.074, 8.217, 21.781], [0.312, 3.284, 23.596], [3.823, 7.103, 22.068], [5.569, 5.697, 21.582], [1.999, 4.016, 17.866], [3.757, 1.628, 19.882], [7.328, 0.477, 23.533], [5.635, 0.234, 19.548], [3.819, 3.288, 23.595], [0.318, 0.475, 23.539], [3.817, 1.852, 22.07], [6.42, 9.576, 16.068], [0.323, 7.101, 22.075], [9.012, 5.568, 19.527], [7.315, 3.286, 23.592], [5.489, 1.429, 17.916], [4.497, 0.071, 15.028], [0.384, 1.602, 19.942], [3.965, 2.907, 15.816], [9.066, 4.436, 23.17], [4.031, 9.544, 19.408], [5.698, 5.456, 19.357], [2.062, 0.44, 21.585], [8.995, 0.096, 19.474], [2.057, 6.812, 17.959], [7.241, 2.67, 18.063], [2.065, 4.435, 23.17], [2.121, 0.239, 19.431], [5.567, 2.968, 21.775], [0.366, 8.181, 18.188], [3.816, 5.727, 23.536], [0.313, 1.85, 22.068], [3.83, 8.536, 23.596], [8.309, 10.255, 16.164], [0.272, 6.884, 19.9], [5.568, 4.437, 23.164], [7.323, 8.536, 23.594], [5.574, 8.22, 21.773], [3.787, 7.879, 18.249], [7.498, 4.253, 19.367], [9.066, 5.696, 21.589], [2.049, 5.422, 19.451], [5.355, 6.745, 17.948], [9.076, 9.688, 23.165], [9.077, 8.218, 21.781], [2.007, 1.546, 17.904], [0.317, 9.596, 19.641], [7.235, 9.653, 19.485], [0.328, 8.533, 23.602], [7.381, 6.701, 19.958], [3.811, 2.901, 18.139], [0.359, 2.819, 18.347], [7.319, 1.852, 22.064], [5.576, 9.685, 23.165], [9.559, 6.41, 17.632], [2.111, 9.352, 17.885], [5.571, 0.444, 21.582], [7.314, 5.729, 23.542], [7.323, 7.103, 22.069], [3.82, 0.477, 23.538], [2.064, 2.964, 21.784], [9.072, 0.443, 21.578], [2.06, 5.692, 21.586], [9.136, 1.486, 17.961], [9.81, 5.337, 15.508], [3.845, 4.35, 19.559], [9.284, 4.06, 17.458], [0.317, 5.725, 23.546], [2.075, 9.686, 23.17], [7.309, 1.666, 19.867], [9.066, 2.97, 21.776], [5.617, 3.926, 17.814], [2.331, 9.514, 15.695], [7.934, 7.897, 13.668], [8.524, 8.497, 14.721], [1.708, 0.884, 14.958], [0.245, 4.304, 19.695], [0.381, 1.208, 14.888], [5.102, 9.581, 15.773], [4.179, 8.645, 16.247], [0.514, 8.617, 16.16], [9.102, 9.348, 17.726], [10.267, 7.208, 14.951], [9.554, 5.265, 16.82], [9.832, 0.439, 15.047], [2.547, 2.852, 14.423], [6.732, 8.233, 13.119], [0.257, 2.604, 14.554], [5.626, 1.823, 15.096], [3.718, 6.829, 19.979], [1.719, 7.385, 14.252]]}, "run_times": ["melt and quench of 2 cells with the learned potential PET-MAD, 64 runs (164 atoms): 2,041 to 6,182 s each on 4 vCPUs (AMD EPYC, Intel Xeon).", "r²SCAN relaxation, 128 runs (164 atoms): 115 to 1,090 s each on 16 vCPUs (AMD EPYC, Intel Xeon).", "HSE06 single point, 4 runs (164 atoms): 442 to 849 s each on 16 vCPUs (AMD EPYC, Intel Xeon)."]}